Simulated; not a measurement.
{"formula": "TmAl3C3", "space_group": "P6_3/mmc", "property": "band gap under pressure", "method": {"name": "r²SCAN, from cells of slightly less and more volume with the shape and atoms relaxed, at 0 K", "program": "our DFT code", "known_error": "In our tests of r²SCAN on nine mostly stiff crystals without moments, the gap's dE/d ln V was on average 1.0 eV from the measured one and its dE/dP 7 meV per GPa, though a soft crystal's error per GPa can be many times that; none of those tests used our PAW files with 4f in the core."}, "notes": ["With 4f held in the core, the band edges are those of the other electrons, and the real crystal may have a 4f level between them.", "The remaining notes are on the crystal's structure and ground state.", "Tm is calculated as trivalent, with its 4f electrons held in the core, so their moment and levels are left out. Its PAW file is pslibrary's, regenerated with an added f projector that was set by agreement with VASP.", "Tm's empty 4f level may really lie below the conduction band, and narrow the gap."], "caution": "The crystal's structure or ground state is in some doubt; see the notes after the results.", "values": {"gap_slope_with_pressure_meV_per_GPa": -9.9, "gap_slope_with_log_volume_eV": 1.71, "least_direct_gap_slope_with_log_volume_eV": 1.29, "hydrostatic_bulk_modulus_GPa": 172}, "structure": {"cell": {"a": 3.398, "c": 17.126}, "sites": [["Tm", "2a", 0, 0, 0], ["Al", "2c", "1/3", "2/3", 0.25], ["Al", "4f", "1/3", "2/3", 0.6329], ["C", "2d", "1/3", "2/3", 0.75], ["C", "4f", "1/3", "2/3", 0.0913]], "relaxed_in": "r²SCAN", "starting_structure": "a calculated one from the Materials Project"}, "ground_state": {"method": "r²SCAN", "program": "our DFT code", "energy_above_hull_meV_per_atom": 0, "band_gap_eV": 0.32, "magnetic_order_without_4f_moments": "none"}, "notes_on_the_results": {"notes": ["With 1% less and more volume (steps of 0.01 in ln V), and the shape and atoms relaxed, the pressure changes by +1.76 and −1.69 GPa, which is a bulk modulus of 172 GPa. Each 1% of volume changes a by 0.31% and c by 0.38%.", "The r²SCAN gap changes by −17 meV when squeezed and by +17 meV when stretched, so dE/d ln V is 1.71 eV and dE/dP is −9.9 meV per GPa.", "The least direct gap changes by −13 meV when squeezed and by +13 meV when stretched, so its dE/d ln V is 1.29 eV and its dE/dP is −7.5 meV per GPa.", "The remaining notes are on the crystal's structure and ground state.", "In r²SCAN, a gap as narrow as this crystal's is often half the real one, or less."]}, "run_times": {"this_property": ["Our DFT code, r²SCAN relaxation in a fixed cell, 5 runs (14 atoms, 363 k-points): from 7 s (1 step) to 9 s (2 steps) on 16 vCPUs (AMD EPYC), summing to 39 s.", "Our DFT code, r²SCAN single point with band energies, 3 runs (14 atoms, 162 k-points, bands at 31 k-points): 8 to 10 s each on 4 vCPUs (AMD EPYC), summing to 27 s.", "Together these used 12 vCPU-minutes."]}}